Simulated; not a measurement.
{"material": "amorphous SiO₂/largely crystalline HfO₂ with an oxide layer of 50% Ho and 50% Lu", "family": "dipole layers between amorphous silica and largely crystalline hafnia", "design": {"dopant": "Lu", "codopant": "Ho", "share": 50}, "added_cations_1e14_per_cm2": {"Ho": 3.63, "Lu": 3.63}, "method": "Learned potentials made this structure. NEP89 quenched the two films, and PET-MAD relaxed them, and then, with every mass set to 25 u, melted the middle of the stack at 5000 K, held it at 3200 K for 4.5 ps, cooled it to 1400 K in 9 ps and then to 100 K, and relaxed it. r²SCAN in our DFT code at 500 eV (PAW, Γ point, dipole correction) then relaxed it for up to 12 steps, towards 0.12 eV/Å. Atoms tagged 0 stayed where the potentials put them, and those tagged 2 moved as one body. The undoped stacks' and crystalline oxides' values were calculated beforehand in our DFT code, with the same PAW files. A threshold shift is the vacuum step of a blank, which is the same stack with a layer of HfO₂, less this stack's. The learned potential is poor for open 4f shells, so it melted Y in place of Ho, and only the DFT relaxation tells the two apart. There Ho is trivalent, with its 4f electrons held in the core, so their levels are left out of the gap.", "check_against_measurements": "This method missed its check: for six elements, differences between mean shifts were 0.32 V off, where 0.25 was allowed and predicting no change gives 0.44. That supports a large change's direction, and not its size. The other quantities are unchecked. No measured shift was compared for Ho. No measured shift was compared for Lu.", "limits": "There is no silicon channel, gate metal or fixed charge, and the layer was put at the interface by hand. The potentials have no explicit long-range electrostatics. PET-MAD's energies favour large dipoles more than r²SCAN's do, so it probably exaggerates differences between layers. The slab's free faces can set its gap. The melt's height is fixed by an assumed volume for each oxide, which the added thickness mostly repeats.", "note": "This is one small glass. Its step scatters from glass to glass by 0.6 to 1.2 V, depending on the layer, so only the mean of many is a prediction. A state's shares are as our DFT code divides it among the atoms, and another division would give other shares.", "caution": "Some of these results are doubtful; see the notes after them.", "zero_of_the_shifts": "The blank only adds HfO₂ to HfO₂, which should shift nothing, yet its vacuum step lies 0.26 ± 0.05 V from that of the stack with no layer, for an unknown cause. So the zero of these shifts is unsure by about that much, and those from the blank were mostly more negative than the measured ones. This layer's mean shift is negative from the blank and positive from the stack with no layer, so the calculation doesn't show which way it moves a threshold.", "threshold_shift_of_all_cells_V": {"mean": -0.219, "standard_error": 0.072, "cells": 128, "mean_from_the_stack_with_no_layer": 0.046}, "r2SCAN": {"vacuum_step_hafnia_less_silica_eV": -0.954, "slab_gap_eV": 4.052, "highest_filled_state_shares": {"O": 0.95, "Si": 0.0, "Hf": 0.04, "Lu": 0.01, "Ho": 0.0}, "lowest_empty_state_shares": {"O": 0.52, "Si": 0.01, "Hf": 0.42, "Lu": 0.04, "Ho": 0.02}, "threshold_shift_V": -0.053, "largest_force_left_eV_per_angstrom": 0.082, "dopants": {"Ho": {"effective_coordination_number": 4.99, "oxygen_bond_angstrom": 2.23, "share_of_its_oxygens_on_Si": 0.58, "share_of_its_oxygens_on_Hf": 0.47}, "Lu": {"effective_coordination_number": 4.72, "oxygen_bond_angstrom": 2.168, "share_of_its_oxygens_on_Si": 0.32, "share_of_its_oxygens_on_Hf": 0.74}}, "Si_O_Si_bridges": 42, "oxygens_on_one_Si": 12, "O_O_bonds": 0}, "structure_from_the_learned_potentials": {"cell_angstrom": [10.5, 10.5, 29.0], "elements": "O Si O Si O O O O O O Si O Si O O O O Si O Si O O O Si O O Si O O O O Si Si Si O O Si O Si O O O O O O O Si Si Si O Si O Si Si O Si O O O O Si O Si Si O O O O O O Si O O Hf O O Hf Hf Hf Hf O Hf O O Hf O Hf Hf Hf Hf O Hf O O O Hf O O Hf Hf O O O O O O O O O O O Hf Hf O O O O O Hf O Hf Hf O Hf Hf O O O Hf O O O O O O O Hf O O O O O O O O Lu Ho O O Lu O O Ho O O Ho O Ho Lu O Lu O O O", "tags": "01110011101001001010010001100110000011100011000111010000011110111111101121121222211212222111122112211222212212121121222121121112222112111112121111111111111111111111", "positions_angstrom": [[3.092, 1.121, 7.508], [1.194, 9.183, 10.6], [5.405, 5.826, 9.526], [6.599, 8.398, 10.966], [2.183, 6.984, 5.717], [3.866, 6.94, 7.758], [1.806, 2.272, 9.46], [0.046, 8.113, 10.06], [2.548, 3.474, 17.536], [9.058, 6.115, 8.426], [1.182, 0.968, 12.58], [5.565, 9.463, 7.35], [1.804, 0.98, 8.474], [0.29, 5.451, 10.156], [3.583, 2.873, 5.694], [0.832, 9.074, 6.356], [9.191, 2.623, 10.582], [8.568, 6.41, 6.916], [1.755, 10.14, 9.4], [7.041, 9.083, 7.911], [3.903, 4.361, 7.991], [3.287, 6.391, 17.878], [1.005, 6.893, 8.029], [4.42, 4.039, 6.477], [9.868, 6.897, 6.026], [7.027, 6.805, 11.31], [5.629, 2.779, 11.265], [9.535, 0.22, 5.347], [8.294, 2.97, 7.977], [2.17, 3.943, 11.517], [4.182, 6.811, 12.664], [8.001, 0.454, 5.88], [0.483, 0.132, 6.082], [3.167, 1.306, 5.903], [6.786, 10.088, 5.142], [8.024, 4.979, 6.293], [2.7, 2.63, 10.74], [5.968, 4.388, 11.744], [6.527, 5.461, 10.585], [7.524, 7.674, 7.158], [7.779, 2.079, 5.702], [0.487, 0.898, 7.529], [7.156, 8.842, 9.497], [0.728, 7.703, 17.583], [7.997, 10.326, 7.409], [5.934, 3.531, 6.684], [3.774, 6.914, 6.113], [8.02, 3.104, 9.583], [9.196, 2.581, 12.231], [4.008, 9.38, 13.195], [7.532, 3.424, 6.625], [4.25, 2.834, 10.409], [3.947, 5.738, 8.864], [5.308, 9.598, 5.753], [4.627, 8.132, 5.402], [0.841, 7.464, 6.505], [4.285, 0.281, 5.335], [6.7, 2.31, 10.143], [0.569, 10.197, 11.768], [0.275, 2.294, 12.572], [8.158, 7.338, 15.643], [4.343, 5.45, 5.649], [10.403, 6.69, 9.197], [3.886, 8.26, 12.039], [7.707, 4.659, 9.886], [1.426, 6.149, 12.437], [7.415, 4.815, 20.049], [2.838, 5.867, 10.007], [8.433, 1.36, 12.928], [1.712, 0.873, 5.271], [1.64, 5.441, 11.044], [5.49, 1.984, 12.621], [3.71, 3.136, 21.851], [6.448, 3.089, 19.34], [4.669, 8.684, 16.32], [8.911, 8.383, 23.806], [9.796, 9.242, 17.133], [10.207, 3.131, 23.434], [2.296, 8.384, 22.333], [4.959, 3.132, 23.435], [6.431, 10.132, 22.043], [5.095, 0.174, 16.956], [8.878, 6.099, 14.924], [8.96, 6.631, 21.848], [7.824, 10.206, 19.464], [8.91, 1.385, 23.805], [10.207, 6.631, 23.433], [10.209, 10.131, 23.435], [7.544, 1.382, 22.33], [7.542, 6.673, 19.089], [2.894, 1.27, 20.167], [2.664, 3.128, 19.545], [2.701, 6.688, 15.55], [8.959, 10.131, 21.848], [3.662, 8.385, 23.809], [4.885, 6.664, 16.309], [8.796, 8.812, 15.234], [3.661, 4.888, 23.81], [2.295, 4.885, 22.334], [3.971, 9.685, 19.825], [8.144, 3.202, 18.13], [0.852, 4.882, 23.856], [3.661, 1.385, 23.808], [8.911, 4.884, 23.806], [1.182, 6.634, 22.045], [1.734, 0.806, 14.076], [8.961, 3.132, 21.847], [6.104, 8.381, 23.854], [5.904, 6.136, 18.022], [6.433, 3.131, 22.045], [7.539, 8.318, 20.17], [4.959, 10.131, 23.435], [9.68, 4.139, 18.956], [4.898, 7.912, 19.829], [6.103, 1.382, 23.856], [1.512, 4.164, 15.121], [1.182, 3.132, 22.046], [1.182, 10.134, 22.046], [7.546, 4.882, 22.33], [9.741, 9.321, 19.15], [2.294, 1.383, 22.334], [4.128, 6.119, 19.669], [2.336, 8.416, 20.206], [7.544, 8.382, 22.331], [7.754, 2.035, 16.432], [2.35, 5.09, 20.183], [4.684, 4.066, 19.49], [3.71, 10.133, 21.85], [4.958, 6.631, 23.434], [6.431, 6.632, 22.043], [3.711, 6.635, 21.85], [8.307, 0.177, 17.552], [5.961, 2.045, 17.652], [0.853, 8.382, 23.858], [5.829, 10.186, 18.881], [6.501, 0.587, 15.4], [1.81, 5.214, 16.838], [3.326, 10.088, 18.007], [0.65, 2.99, 19.348], [0.853, 1.381, 23.858], [3.695, 1.099, 15.873], [6.103, 4.881, 23.856], [10.403, 4.751, 17.18], [7.399, 1.508, 20.218], [4.88, 5.14, 14.984], [2.443, 8.664, 16.685], [2.968, 5.445, 13.736], [0.892, 10.175, 16.504], [2.615, 1.396, 11.825], [0.406, 7.659, 19.736], [6.619, 7.091, 15.201], [8.277, 7.506, 17.29], [4.034, 0.849, 13.726], [2.446, 8.434, 11.265], [8.811, 3.987, 12.954], [6.837, 5.108, 13.938], [9.744, 2.149, 15.885], [1.524, 1.772, 16.106], [9.75, 4.128, 14.954], [9.511, 6.11, 19.283], [7.727, 10.209, 13.828], [7.188, 9.201, 12.192], [7.547, 3.667, 15.363], [4.996, 8.536, 10.864]]}, "structure_after_r2SCAN": {"cell_angstrom": [10.5, 10.5, 29.0], "elements": "O Si O Si O O O O O O Si O Si O O O O Si O Si O O O Si O O Si O O O O Si Si Si O O Si O Si O O O O O O O Si Si Si O Si O Si Si O Si O O O O Si O Si Si O O O O O O Si O O Hf O O Hf Hf Hf Hf O Hf O O Hf O Hf Hf Hf Hf O Hf O O O Hf O O Hf Hf O O O O O O O O O O O Hf Hf O O O O O Hf O Hf Hf O Hf Hf O O O Hf O O O O O O O Hf O O O O O O O O Lu Ho O O Lu O O Ho O O Ho O Ho Lu O Lu O O O", "tags": "01110011101001001010010001100110000011100011000111010000011110111111101121121222211212222111122112211222212212121121222121121112222112111112121111111111111111111111", "positions_angstrom": [[3.092, 1.121, 7.508], [1.197, 9.126, 10.534], [5.448, 5.753, 9.46], [6.521, 8.339, 10.897], [2.183, 6.984, 5.717], [3.866, 6.94, 7.758], [1.802, 2.264, 9.456], [-0.014, 8.125, 10.017], [2.782, 3.039, 17.319], [9.058, 6.115, 8.426], [1.28, 0.859, 12.566], [5.565, 9.463, 7.35], [1.804, 0.98, 8.474], [0.298, 5.465, 10.172], [3.583, 2.873, 5.694], [0.832, 9.074, 6.356], [9.269, 2.393, 10.447], [8.568, 6.41, 6.916], [1.768, 10.124, 9.376], [7.041, 9.083, 7.911], [3.903, 4.361, 7.991], [3.504, 5.871, 17.696], [1.005, 6.893, 8.029], [4.42, 4.039, 6.477], [9.868, 6.897, 6.026], [7.088, 6.803, 11.168], [5.638, 2.779, 11.254], [9.535, 0.22, 5.347], [8.294, 2.97, 7.977], [2.179, 3.881, 11.5], [4.184, 6.637, 12.496], [8.001, 0.454, 5.88], [0.483, 0.132, 6.082], [3.167, 1.306, 5.903], [6.786, 10.088, 5.142], [8.024, 4.979, 6.293], [2.73, 2.584, 10.72], [5.977, 4.379, 11.689], [6.575, 5.429, 10.534], [7.524, 7.674, 7.158], [7.779, 2.079, 5.702], [0.487, 0.898, 7.529], [7.148, 8.897, 9.499], [0.982, 7.174, 17.301], [7.997, 10.326, 7.409], [5.934, 3.531, 6.684], [3.774, 6.914, 6.113], [8.061, 3.035, 9.582], [9.221, 2.241, 12.079], [3.875, 9.192, 13.079], [7.532, 3.424, 6.625], [4.274, 2.791, 10.378], [3.947, 5.738, 8.864], [5.308, 9.598, 5.753], [4.627, 8.132, 5.402], [0.841, 7.464, 6.505], [4.285, 0.281, 5.335], [6.735, 2.272, 10.175], [0.643, 10.102, 11.762], [0.295, 2.146, 12.598], [8.396, 6.772, 15.487], [4.343, 5.45, 5.649], [10.397, 6.683, 9.193], [3.832, 8.082, 11.911], [7.802, 4.586, 9.949], [1.479, 6.032, 12.493], [7.486, 4.325, 19.907], [2.844, 5.802, 10.005], [8.556, 0.94, 12.702], [1.712, 0.873, 5.271], [1.647, 5.408, 11.059], [5.482, 2.082, 12.67], [3.785, 2.616, 21.636], [6.615, 2.581, 19.201], [4.89, 8.212, 16.1], [8.985, 7.863, 23.59], [9.984, 8.709, 16.962], [10.282, 2.611, 23.219], [2.371, 7.864, 22.118], [5.034, 2.612, 23.22], [6.506, 9.612, 21.828], [5.299, -0.328, 16.786], [9.105, 5.542, 14.757], [9.034, 6.111, 21.633], [8.001, 9.648, 19.302], [8.985, 0.865, 23.59], [10.282, 6.111, 23.218], [10.283, 9.611, 23.219], [7.619, 0.862, 22.115], [7.787, 6.107, 18.926], [3.114, 0.76, 19.924], [2.896, 2.622, 19.326], [2.92, 6.284, 15.372], [9.034, 9.611, 21.633], [3.736, 7.865, 23.594], [5.072, 6.198, 16.175], [9.018, 8.252, 15.073], [3.736, 4.368, 23.594], [2.37, 4.365, 22.119], [4.119, 9.186, 19.62], [8.338, 2.68, 18.031], [0.926, 4.362, 23.641], [3.736, 0.865, 23.593], [8.986, 4.364, 23.591], [1.257, 6.114, 21.83], [1.883, 0.672, 14.029], [9.036, 2.612, 21.632], [6.179, 7.861, 23.638], [6.125, 5.676, 17.874], [6.507, 2.611, 21.83], [7.651, 7.774, 19.96], [5.033, 9.611, 23.22], [9.971, 3.516, 18.724], [5.026, 7.416, 19.674], [6.178, 0.862, 23.641], [1.728, 3.79, 14.887], [1.256, 2.612, 21.831], [1.257, 9.614, 21.83], [7.62, 4.362, 22.115], [9.91, 8.67, 18.975], [2.369, 0.863, 22.119], [4.292, 5.631, 19.502], [2.482, 7.908, 20.006], [7.619, 7.862, 22.115], [7.96, 1.547, 16.328], [2.445, 4.569, 19.949], [4.844, 3.569, 19.306], [3.785, 9.613, 21.635], [5.033, 6.111, 23.219], [6.506, 6.112, 21.828], [3.785, 6.115, 21.634], [8.531, -0.355, 17.407], [6.142, 1.54, 17.506], [0.928, 7.862, 23.642], [6.005, 9.652, 18.687], [6.745, 0.116, 15.263], [2.016, 4.778, 16.614], [3.498, 9.555, 17.794], [0.903, 2.269, 18.984], [0.928, 0.861, 23.643], [3.857, 0.605, 15.752], [6.178, 4.361, 23.641], [10.638, 4.156, 16.971], [7.52, 0.958, 20.024], [4.998, 4.709, 14.824], [2.638, 8.269, 16.337], [3.146, 5.129, 13.55], [1.033, 9.721, 16.326], [2.673, 1.332, 11.781], [0.659, 7.029, 19.438], [6.845, 6.54, 15.086], [8.554, 6.922, 17.126], [4.161, 0.632, 13.628], [2.4, 8.254, 11.115], [8.73, 3.595, 12.8], [6.98, 4.56, 13.894], [9.935, 1.638, 15.739], [1.685, 1.324, 16.122], [9.988, 3.583, 14.704], [9.749, 5.452, 19.141], [8.012, 9.784, 13.74], [6.942, 9.125, 12.205], [7.75, 3.162, 15.278], [4.922, 8.4, 10.719]]}, "notes_on_the_results": {"known_limit": "Where our DFT code holds a lanthanide's 4f shell in the core, it uses pslibrary's PAW files with an added f projector. That projector was set by agreement with VASP, so a repeat in VASP isn't wholly independent. "}, "run_times": ["melt and quench of 2 cells with the learned potential PET-MAD, 64 runs (164 atoms): 3,390 to 8,119 s each on 4 vCPUs (AMD EPYC).", "r²SCAN relaxation in our DFT code, 128 runs (164 atoms): 139 to 1,400 s each on 16 vCPUs (AMD EPYC, Intel Xeon).", "HSE06 single point in our DFT code, 4 runs (164 atoms): 642 to 1,086 s each on 16 vCPUs (AMD EPYC, Intel Xeon)."]}